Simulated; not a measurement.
{"formula": "Bi2Ti2O7", "space_group": "C2/m", "property": "point defect", "of": {"defect": "O vacancy", "site": ["O", "8j", 0.2254, 0.3279, 0.7408]}, "method": {"name": "HSE06 supercell at one k-point, with the atoms held where r²SCAN left them after a search in PBEsol, and corrected for its size", "program": "VASP 6.6.1, with our DFT code for the band gap and the permittivities, and pydefect 0.10.1 for the correction", "known_error": "Seven anion vacancies' levels were 0.5 eV from measured ones on average."}, "notes": ["Charges from +2 to −2 were calculated, in a supercell of 66 atoms whose images lie 9.7 Å apart. There, at one mean-value k-point, away from Γ, VASP relaxed eleven defect structures with PBEsol, and then, with r²SCAN, the best at each charge that the defect held. A relaxation stops, often at its first step in the second functional, once it is predicted to gain under 4 meV more in the first or 8 meV in the second, and that gain is counted. One that runs out of steps may have up to 50 meV left. The size correction (after Kumagai and Oba) uses a static permittivity of 14 to 42 by axis. Of two sites it is on the one that is lowest at a charge of +2, by 1.35 eV in PBEsol. Its other charges were started only there, and on another site its levels may differ.", "Only the nearest neighbours are listed, so longer bonds may be left out.", "The remaining notes are on the crystal's structure and ground state.", "With spin–orbit coupling a gap in r²SCAN is usually too narrow, so it needn't be nearer the real one than the gap without."], "caution": "Some of these results are doubtful; see the notes after them.", "structure": {"cell": {"a": 7.598, "b": 8.203, "c": 5.18, "beta": 96.2}, "sites": [["Bi", "4g", 0, 0.2845, 0], ["Ti", "4i", 0.2391, 0, 0.4594], ["O", "2c", 0, 0, 0.5], ["O", "4i", 0.3922, 0, 0.7719], ["O", "8j", 0.2254, 0.3279, 0.7408]], "relaxed_in": "r²SCAN", "starting_structure": "a calculated one from the Alexandria database"}, "values": {"host_band_gap_eV": 3.86, "stable_charges": [2, 0, -1, -2], "transition_levels": [{"charges": "+2/0", "above_valence_band_eV": 3.06, "below_conduction_band_eV": 0.8}, {"charges": "0/-1", "above_valence_band_eV": 3.36, "below_conduction_band_eV": 0.5}, {"charges": "-1/-2", "above_valence_band_eV": 3.7, "below_conduction_band_eV": 0.15}]}, "ground_state": {"method": "r²SCAN", "program": "our DFT code", "energy_above_hull_meV_per_atom": 47, "magnetic_order": "none"}, "notes_on_the_results": {"notes": ["VASP then ran HSE06 on six of the defect's structures and on the perfect cell, with the atoms held. Those are the states that were stable in r²SCAN or might become so, and the hybrid hasn't tested any other charge. The valence-band top is the perfect cell's highest level, moved by r²SCAN's step from its k-point to the true top, and the gap of 3.9 eV is HSE06's by our DFT code. These values leave out spin–orbit coupling, which narrows the ground state's gap by 0.32 eV.", "As the Fermi level rises through the gap, the defect's charge goes from +2 to 0, then −1, then −2. (+2/0) lies 3.06 eV above the valence-band top and 0.80 eV below the conduction-band bottom. It takes more than one electron at once (negative U), and there the charge +1 lies 0.17 eV higher. (0/−1) lies 3.36 eV above the valence-band top and 0.50 eV below the conduction-band bottom. (−1/−2) lies 3.70 eV above the valence-band top and 0.15 eV below the conduction-band bottom.", "Counting from the valence-band top, the study from r²SCAN's energies, in the same gap, has (+2/0) at 2.89 eV; (0/−1) at 3.27 eV; (−1/−2) at 3.54 eV.", "At a charge of +2, one Ti atom nearby moves 1.0 Å away from the site, and then has 4 O at 1.76 to 1.87 Å. At a charge of 0, its nearest Ti (at first 1.79 Å away) moves about 0.2 Å inwards. At a charge of −1, with one unpaired electron and 66% of the atoms' spin on one Ti, its nearest Ti (at first 1.79 Å away) moves about 0.3 Å inwards. At a charge of −2, its nearest Ti (at first 1.79 Å away) moves about 0.35 Å inwards.", "It didn't settle on every site, so a lower one may have been missed. That near the conduction-band bottom, and at so high a charge, (−1/−2) may not lie in the gap at all, given the error of the correction for the cell's size.", "In the study in r²SCAN, the last electron at a charge of −2 is bound hardly more deeply, if at all, than one that traps itself in the perfect crystal, which gains 0.31 eV with its self-interaction avoided. So it may belong or pass to the host, and that charge may not be stable. In such a compound of Bi and Ti, HSE06's gap may be too wide as well as too narrow, and the levels' depths err with it.", "The remaining notes are on the crystal's structure and ground state.", "Another structure of this formula, one from the Materials Project in space group Pna2_1, lies 29 meV per atom below the crystal.", "Without spin–orbit coupling, a wide gap in r²SCAN of an oxide of Bi is typically within about 10% of the measured edge of absorption."]}, "run_times": {"this_property": ["Our DFT code, r²SCAN single point (11 atoms, 54 k-points): 7 s on 4 vCPUs (AMD EPYC).", "Our DFT code, HSE06 single point with band energies (11 atoms, 36 k-points, bands at 4 k-points): 45 s on 16 vCPUs (AMD EPYC).", "Our DFT code, r²SCAN single point with band energies (11 atoms, 128 k-points, bands at 4 k-points): 8 s on 4 vCPUs (AMD EPYC).", "Our DFT code, r²SCAN DFPT Γ-point phonons, permittivity and Born charges with their ground state (11 atoms, 54 k-points, further k-points of its own for the field's response): 20 s on 16 vCPUs (AMD EPYC).", "pydefect, finite-size charge corrections, 26 runs: 2 to 5 s each on 4 vCPUs, summing to 66 s.", "Its runs, timed or not, include those on the perfect crystal, and the semilocal search for the defect's structures."]}}